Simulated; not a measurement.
{"material": "amorphous SiO₂/largely crystalline HfO₂ with an oxide layer of 50% Hg and 50% Yb", "family": "dipole layers between amorphous silica and largely crystalline hafnia", "design": {"dopant": "Yb", "codopant": "Hg", "share": 50}, "added_cations_1e14_per_cm2": {"Hg": 3.63, "Yb": 3.63}, "method": "Learned potentials made this structure. NEP89 quenched the two films, and PET-MAD relaxed them, and then, with every mass set to 25 u, melted the middle of the stack at 5000 K, held it at 3200 K for 4.5 ps, cooled it to 1400 K in 9 ps and then to 100 K, and relaxed it. r²SCAN in VASP at 420 eV (PAW, Γ point, dipole correction) then relaxed it for up to 12 steps, towards 0.12 eV/Å. Atoms tagged 0 stayed where the potentials put them, and those tagged 2 moved as one body. A threshold shift is the vacuum step of a blank, which is the same stack with a layer of HfO₂, less this stack's. The learned potential is poor for open 4f shells, so it melted Lu in place of Yb, and only the DFT relaxation tells the two apart. There Yb is trivalent, with its 4f electrons held in the core, so their levels are left out of the gap. Our DFT code has no PAW file of Eu, Gd or Yb with 4f in the core, so VASP calculated these cells. The undoped ones are our DFT code's.", "check_against_measurements": "This method missed its check: for six elements, differences between mean shifts were 0.32 V off, where 0.25 was allowed and predicting no change gives 0.44. That supports a large change's direction, and not its size. The other quantities are unchecked. No measured shift was compared for Hg. No measured shift was compared for Yb.", "limits": "There is no silicon channel, gate metal or fixed charge, and the layer was put at the interface by hand. The potentials have no explicit long-range electrostatics. PET-MAD's energies favour large dipoles more than r²SCAN's do, so it probably exaggerates differences between layers. The slab's free faces can set its gap. The melt's height is fixed by an assumed volume for each oxide, which the added thickness mostly repeats.", "note": "This is one small glass. Its step scatters from glass to glass by 0.6 to 1.2 V, depending on the layer, so only the mean of many is a prediction. A state's shares are of its weight inside VASP's PAW spheres, and another division would give other shares.", "zero_of_the_shifts": "The blank only adds HfO₂ to HfO₂, which should shift nothing, yet its vacuum step lies 0.26 ± 0.05 V from that of the stack with no layer, for an unknown cause. So the zero of these shifts is unsure by about that much, and those from the blank were mostly more negative than the measured ones.", "left_out_of_the_mean_because": "the gap was under 0.2 eV", "r2SCAN": {"vacuum_step_hafnia_less_silica_eV": -0.893, "slab_gap_eV": 0.035, "highest_filled_state_shares": {"Si": 0.01, "O": 0.79, "Hf": 0.0, "Yb": 0.03, "Hg": 0.17}, "lowest_empty_state_shares": {"Si": 0.0, "O": 0.83, "Hf": 0.02, "Yb": 0.04, "Hg": 0.11}, "threshold_shift_V": -0.647, "largest_force_left_eV_per_angstrom": 0.22, "dopants": {"Hg": {"effective_coordination_number": 2.5, "oxygen_bond_angstrom": 2.209, "share_of_its_oxygens_on_Si": 0.89, "share_of_its_oxygens_on_Hf": 0.11}, "Yb": {"effective_coordination_number": 4.97, "oxygen_bond_angstrom": 2.188, "share_of_its_oxygens_on_Si": 0.59, "share_of_its_oxygens_on_Hf": 0.41}}, "Si_O_Si_bridges": 39, "oxygens_on_one_Si": 18, "O_O_bonds": 0}, "structure_from_the_learned_potentials": {"cell_angstrom": [10.5, 10.5, 30.0], "elements": "Si O Si O O O O Si Si Si O Si Si O O O O O Si O O O Si Si O O Si O O Si Si O Si O O O O O Si O O Si O O O O O Si Si O O O O Si Si O O O O O O Si Si O O O O Si O Si O O O Hf Hf O Hf Hf O Hf Hf O O O O O O O O O Hf Hf Hf O O O O O O O Hf Hf Hf Hf O O O O Hf O O O Hf O O Hf O O O O O Hf O O O O O Hf O O O O Hf O Hf Hf Hf Hf O O O O O Hf O O O O O Yb Yb Yb Yb O O O O Hg Hg O Hg Hg", "tags": "111110010000110110011101010101100001001110000101001011000001110010111011222111211211211111222111121211121212111112122212112122121112111112111221111111111111111111", "positions_angstrom": [[6.484, 6.911, 10.039], [10.176, 6.329, 15.903], [2.212, 5.137, 12.16], [3.45, 1.11, 13.021], [7.162, 0.418, 10.062], [4.228, 0.771, 6.365], [3.615, 0.023, 8.72], [0.226, 5.285, 10.074], [8.544, 1.323, 6.481], [1.654, 8.799, 6.985], [7.317, 7.693, 6.462], [6.32, 3.353, 6.517], [3.699, 6.199, 14.722], [7.23, 3.351, 10.401], [10.498, 6.438, 8.906], [6.982, 5.877, 11.154], [9.349, 4.69, 10.62], [3.289, 8.769, 6.816], [4.272, 9.977, 7.335], [6.775, 8.396, 10.589], [1.888, 10.296, 15.017], [8.22, 0.804, 14.571], [1.027, 1.058, 6.196], [5.858, 2.982, 9.646], [3.034, 5.487, 8.382], [9.798, 10.414, 10.169], [7.544, 6.204, 7.105], [7.974, 9.933, 12.362], [8.376, 9.32, 8.345], [4.908, 1.386, 12.251], [8.848, 0.632, 13.074], [3.107, 3.1, 7.491], [0.102, 6.146, 7.327], [7.594, 2.522, 5.932], [7.888, 10.376, 6.065], [1.824, 3.576, 12.327], [9.104, 5.886, 6.798], [1.35, 9.315, 8.527], [3.128, 0.817, 14.621], [7.923, 4.344, 12.929], [0.987, 5.913, 11.369], [2.081, 4.222, 8.026], [1.308, 1.248, 7.802], [0.946, 4.78, 7.019], [2.177, 1.953, 5.418], [2.657, 2.19, 15.377], [8.712, 1.345, 8.126], [6.798, 9.864, 11.262], [7.343, 9.203, 7.065], [6.665, 4.953, 6.525], [3.444, 5.335, 11.15], [1.139, 9.95, 5.938], [5.422, 10.343, 11.945], [4.046, 5.543, 9.669], [8.544, 0.18, 9.249], [5.803, 9.532, 7.457], [6.145, 2.661, 7.996], [0.892, 7.412, 6.677], [7.179, 6.339, 8.684], [3.589, 5.724, 16.254], [1.159, 4.052, 9.417], [7.881, 4.512, 11.353], [2.012, 0.276, 8.913], [4.918, 3.121, 5.68], [3.396, 7.771, 18.224], [10.025, 1.533, 5.836], [1.894, 0.862, 10.38], [9.904, 7.745, 16.691], [5.044, 4.342, 9.42], [3.613, 2.255, 6.191], [4.882, 6.92, 9.714], [9.113, 8.876, 15.883], [2.102, 9.707, 22.733], [9.108, 8.035, 23.863], [0.369, 5.599, 22.255], [0.319, 3.704, 21.19], [9.044, 2.61, 21.598], [9.618, 4.503, 16.365], [9.118, 4.609, 22.76], [4.003, 5.706, 18.22], [5.671, 7.881, 20.055], [7.359, 6.79, 23.991], [4.964, 2.111, 10.741], [7.46, 6.299, 20.24], [5.606, 1.643, 23.437], [5.842, 6.957, 18.217], [3.603, 3.685, 17.973], [5.909, 4.427, 18.585], [0.625, 0.988, 17.458], [6.909, 1.122, 17.577], [3.849, 0.308, 23.27], [7.35, 0.307, 23.282], [5.606, 8.044, 23.856], [5.587, 1.793, 19.796], [3.858, 3.652, 21.255], [0.84, 8.431, 17.053], [1.659, 2.507, 19.493], [3.861, 9.23, 24.573], [0.443, 8.801, 20.307], [9.109, 1.639, 23.453], [0.298, 0.356, 19.394], [2.174, 2.364, 17.338], [4.035, 0.184, 19.628], [3.869, 5.602, 22.253], [4.157, 6.261, 20.31], [2.108, 1.643, 23.435], [7.362, 3.663, 21.238], [2.097, 7.136, 22.056], [7.403, 5.676, 18.213], [3.68, 1.135, 21.418], [7.442, 8.903, 20.487], [5.665, 9.727, 19.036], [2.113, 2.683, 21.634], [5.619, 4.616, 22.75], [9.133, 9.827, 18.894], [0.348, 0.305, 23.28], [5.599, 7.136, 22.051], [3.858, 6.788, 23.994], [9.836, 2.802, 15.346], [0.354, 9.225, 24.582], [3.912, 8.859, 20.673], [7.452, 0.35, 19.413], [7.348, 9.228, 24.582], [5.772, 2.854, 15.949], [2.118, 4.613, 22.752], [0.359, 6.784, 24.0], [7.366, 1.099, 21.451], [7.374, 5.6, 22.253], [9.132, 1.744, 19.741], [5.824, 2.127, 13.368], [0.944, 3.982, 17.245], [5.608, 9.708, 22.721], [5.381, 2.62, 17.885], [2.218, 9.978, 19.101], [0.607, 4.457, 19.198], [9.156, 7.897, 20.046], [5.621, 2.725, 21.663], [2.105, 8.039, 23.862], [2.068, 5.796, 19.053], [10.482, 6.108, 20.321], [0.478, 1.08, 21.422], [9.112, 7.132, 22.055], [9.102, 9.703, 22.736], [2.279, 7.876, 19.937], [3.832, 1.142, 17.815], [9.204, 4.515, 18.378], [8.999, 7.245, 18.057], [10.347, 0.127, 13.414], [4.387, 0.033, 15.315], [10.2, 0.14, 15.592], [2.82, 8.987, 16.586], [6.325, 0.921, 15.42], [6.433, 4.187, 14.386], [8.993, 1.988, 12.184], [2.479, 5.744, 13.639], [5.066, 5.686, 14.088], [3.372, 7.82, 14.824], [2.12, 8.429, 13.17], [0.526, 9.188, 11.37], [7.641, 4.988, 16.256], [0.265, 1.908, 11.103], [0.578, 3.192, 13.853]]}, "structure_after_r2SCAN": {"cell_angstrom": [10.5, 10.5, 30.0], "elements": "Si O Si O O O O Si Si Si O Si Si O O O O O Si O O O Si Si O O Si O O Si Si O Si O O O O O Si O O Si O O O O O Si Si O O O O Si Si O O O O O O Si Si O O O O Si O Si O O O Hf Hf O Hf Hf O Hf Hf O O O O O O O O O Hf Hf Hf O O O O O O O Hf Hf Hf Hf O O O O Hf O O O Hf O O Hf O O O O O Hf O O O O O Hf O O O O Hf O Hf Hf Hf Hf O O O O O Hf O O O O O Yb Yb Yb Yb O O O O Hg Hg O Hg Hg", "tags": "111110010000110110011101010101100001001110000101001011000001110010111011222111211211211111222111121211121212111112122212112122121112111112111221111111111111111111", "positions_angstrom": [[6.492, 6.902, 10.031], [10.291, 6.252, 15.733], [2.225, 5.172, 12.107], [3.421, 1.113, 12.892], [7.137, 0.407, 10.025], [4.228, 0.771, 6.365], [3.615, 0.023, 8.72], [0.23, 5.3, 10.062], [8.544, 1.323, 6.481], [1.654, 8.799, 6.985], [7.317, 7.693, 6.462], [6.32, 3.353, 6.517], [3.754, 6.207, 14.61], [7.214, 3.331, 10.369], [10.498, 6.438, 8.906], [7.009, 5.857, 11.143], [9.364, 4.634, 10.558], [3.289, 8.769, 6.816], [4.272, 9.977, 7.335], [6.798, 8.373, 10.584], [1.876, 10.322, 14.873], [8.289, 0.808, 14.48], [1.027, 1.058, 6.196], [5.837, 2.99, 9.606], [3.034, 5.487, 8.382], [9.763, 10.481, 10.23], [7.544, 6.204, 7.105], [7.882, 9.941, 12.346], [8.376, 9.32, 8.345], [4.881, 1.364, 12.142], [8.812, 0.634, 12.946], [3.107, 3.1, 7.491], [0.102, 6.146, 7.327], [7.594, 2.522, 5.932], [7.888, 10.376, 6.065], [1.889, 3.589, 12.19], [9.104, 5.886, 6.798], [1.35, 9.315, 8.527], [3.128, 0.83, 14.478], [8.01, 4.283, 12.863], [0.963, 5.934, 11.366], [2.081, 4.222, 8.026], [1.308, 1.248, 7.802], [0.946, 4.78, 7.019], [2.177, 1.953, 5.418], [2.705, 2.213, 15.224], [8.712, 1.345, 8.126], [6.746, 9.848, 11.203], [7.343, 9.203, 7.065], [6.665, 4.953, 6.525], [3.446, 5.398, 11.109], [1.139, 9.95, 5.938], [5.337, 10.307, 11.828], [4.064, 5.573, 9.637], [8.544, 0.18, 9.249], [5.803, 9.532, 7.457], [6.145, 2.661, 7.996], [0.892, 7.412, 6.677], [7.179, 6.339, 8.684], [3.633, 5.68, 16.121], [1.162, 4.049, 9.422], [7.895, 4.485, 11.28], [2.012, 0.276, 8.913], [4.918, 3.121, 5.68], [3.518, 7.734, 17.985], [10.025, 1.533, 5.836], [1.851, 0.85, 10.389], [10.068, 7.653, 16.539], [5.068, 4.378, 9.403], [3.613, 2.255, 6.191], [4.895, 6.95, 9.702], [9.443, 8.864, 15.691], [2.23, 9.733, 22.48], [9.236, 8.061, 23.611], [0.496, 5.625, 22.002], [0.445, 3.744, 20.952], [9.168, 2.641, 21.374], [9.714, 4.431, 16.196], [9.245, 4.635, 22.508], [4.147, 5.686, 18.074], [5.817, 7.9, 19.842], [7.486, 6.816, 23.738], [4.919, 2.114, 10.664], [7.587, 6.34, 19.988], [5.734, 1.669, 23.185], [5.953, 6.964, 17.998], [3.735, 3.691, 17.805], [6.041, 4.43, 18.363], [0.802, 0.941, 17.272], [7.018, 1.115, 17.386], [3.977, 0.334, 23.018], [7.478, 0.333, 23.029], [5.733, 8.07, 23.604], [5.714, 1.773, 19.599], [3.99, 3.676, 21.022], [1.009, 8.25, 17.03], [1.775, 2.528, 19.273], [3.988, 9.256, 24.321], [0.56, 8.84, 20.107], [9.236, 1.665, 23.201], [0.42, 0.36, 19.21], [2.293, 2.389, 17.215], [4.154, 0.18, 19.439], [3.996, 5.628, 22.001], [4.317, 6.279, 20.066], [2.235, 1.669, 23.183], [7.488, 3.701, 20.994], [2.225, 7.162, 21.804], [7.515, 5.686, 18.004], [3.783, 1.161, 21.172], [7.564, 8.939, 20.271], [5.786, 9.736, 18.824], [2.242, 2.719, 21.419], [5.746, 4.642, 22.498], [9.256, 9.844, 18.673], [0.475, 0.331, 23.028], [5.726, 7.161, 21.798], [3.986, 6.814, 23.741], [9.978, 2.669, 15.261], [0.482, 9.251, 24.329], [4.021, 8.846, 20.408], [7.578, 0.361, 19.218], [7.475, 9.254, 24.329], [5.816, 2.786, 15.795], [2.245, 4.639, 22.499], [0.486, 6.81, 23.748], [7.507, 1.154, 21.218], [7.501, 5.626, 22.0], [9.272, 1.75, 19.512], [5.843, 2.051, 13.257], [1.048, 3.982, 17.065], [5.735, 9.734, 22.469], [5.498, 2.617, 17.742], [2.352, 9.944, 18.841], [0.707, 4.488, 18.998], [9.273, 7.932, 19.834], [5.761, 2.767, 21.451], [2.232, 8.065, 23.609], [2.198, 5.803, 18.908], [10.588, 6.157, 20.058], [0.613, 1.121, 21.183], [9.239, 7.158, 21.803], [9.23, 9.729, 22.483], [2.357, 7.882, 19.735], [3.943, 1.15, 17.64], [9.31, 4.545, 18.172], [9.071, 7.26, 17.837], [10.344, 0.151, 13.216], [4.365, 0.014, 15.168], [10.265, 0.28, 15.437], [2.897, 9.12, 16.512], [6.344, 0.849, 15.279], [6.48, 4.14, 14.311], [8.91, 1.999, 12.063], [2.507, 5.777, 13.577], [5.116, 5.664, 13.979], [3.507, 7.829, 14.78], [2.423, 8.535, 13.042], [0.692, 9.332, 11.35], [7.746, 4.914, 16.063], [0.188, 2.101, 10.878], [0.714, 3.1, 13.742]]}, "run_times": ["melt and quench of 2 cells with the learned potential PET-MAD, 64 runs (162 atoms): 2,066 to 5,110 s each on 4 vCPUs (AMD EPYC, Intel Xeon).", "r²SCAN relaxation in VASP, 114 runs (162 atoms): 1,235 to 19,064 s each on 16 vCPUs (AMD EPYC, Intel Xeon).", "HSE06 single point in VASP, 3 runs (162 atoms): 1,603 to 1,974 s each on 16 vCPUs (AMD EPYC)."]}